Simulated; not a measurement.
{"property": "core-level binding energies and their shifts (XPS)", "surface": "bare Pd(111)", "species": "HfCp(NMe2)3 ((cyclopentadienyl)tris(dimethylamido)hafnium), adsorbed whole. 3 of its N are each bonded to 1 Pd of the surface.", "structure_from": "r²SCAN+rVV10 in our DFT code relaxed it, after a search with a learned potential. It's a structure in which the adsorbate stays whole, but not the lowest. In that functional it lies at -3.00 eV from the clean slab and the free adsorbate.", "series": ["Core levels after adsorption of compounds of Hf on bare Pd(111), changing the ligands", "Core levels after adsorption of HfCp(NMe2)3 on the close-packed faces of bare metals, changing the metal"], "slab": "The slab was cut from the bulk crystal, with 4 atomic layers. The lowest 2 are held at the bulk's places. Here its cell has 64 Pd, Hf, 11 C, 23 H and 3 N in all, on 1.05 nm², which makes 0.95 of the added species per nm².", "definition": "A binding energy is the energy that takes one electron out of that atom's core shell, with the other electrons relaxed and the nuclei held, as in the main line of an X-ray photoelectron spectrum (XPS). It counts from the Fermi level. For a shift from a gas, the clean face's work function is added. A shift is this line less the other, so that a positive one is a higher binding energy. Its initial-state part is the change in the depth of the shell's Kohn–Sham level without a hole, and its final-state part is the rest, which is negative where the hole is better screened. Satellites, multiplets and vibrations are left out.", "method": "Plane-wave PAW DFT in VASP 6.6.1, in r²SCAN, RPBE and PBEsol, all on that one structure, with a cutoff of 450 eV, real-space projectors, Gaussian smearing of 0.15 eV, a shifted 3×3 mesh, and the Coulomb kernel cut off across the vacuum. The PAW files are Pd, Hf_sv_GW, C, H and N_GW. Each energy is the difference of two self-consistent total energies, with and without the hole (ΔSCF). The hole is spherical and has no spin, and the rest of the core is frozen. The runs have no spin. The electron goes to the Fermi level. Our own classical correction, for a charge and its mirror image with the calculated dipole, takes out the repulsion of the hole's periodic images. Charges are Bader's, from critic2, and count the hole's own. They're only a rough guide to a shift, since a hole makes its atom's basin swell, and the border between two atoms of one element moves easily. So a species' gain of Bader electrons overstates what the hole draws from the slab, most of all where its atom is bonded to the surface. A bond here is a distance within about 0.4 Å of the sum of two covalent radii.", "scale": "The calculation gives only differences, so each functional is made to match one measured line of each element, which no shift depends on: Hf 4f7/2 at 14.2 eV from the Fermi level in hafnium (as given by the X-Ray Data Booklet); N 1s at 405.52 eV in NH3 gas (as given by Jana and Herbert, 2023); C 1s at 290.84 eV in CH4 gas (as given by Wang and Chong, 2025); Pd 3d5/2 at 335.08 eV from the Fermi level in palladium (as given by NIST Technical Note 1289).", "known_errors": "Our lab check was on faces of metals, clean and with atoms or small molecules. r²SCAN missed 19 measured shifts of the substrate's own top atoms by 0.07 eV on average, or 20% of their mean size (RPBE by 0.06 eV and PBEsol by 0.06 eV), and by 0.1 at most, and had the right sign in 15 of the 15 of 0.2 eV or more. It missed 34 binding energies by 0.20 eV on average, or 0.05% (RPBE by 0.26 eV and PBEsol by 0.27 eV), and by 0.7 at most. In a change of those from one species or surface to another it missed by 0.29 eV, or 23% of the changes' mean size. That met our own marks. It had no case like this one, with such a species on this sort of substrate, so these values' errors may be larger. A transition metal's own line in a compound is less sure: r²SCAN missed 6 measured shifts of Ti, Cr, Fe and Co between gases by 0.45 eV on average, or 18% (HSE06 by 0.30 eV). The scale of Hf is set in a metallic crystal, and carries over to other materials less well. On such scales r²SCAN's binding energies of gases were off from measurements by -0.1 to +0.1 eV for Sn, -1.2 to -0.3 eV for Ti, -1.1 to -0.3 eV for Cr, +0.3 to +0.4 eV for Fe and +0.2 to +0.9 eV for Co (at most 0.3%), and no other element was tested. A distance between such a line and another element's has that error too, and shifts between like compounds should be surer. On the molecules by which we chose the PAW files, r²SCAN's shifts differed on average from those of all-electron PySCF, whose whole core relaxes, by 0.04 eV for Hf (2%; 3 molecules; 0.25 eV in the final-state part alone), 0.04 eV for N (1%; 8 molecules; 0.02 eV in the final-state part alone), 0.05 eV for C (1%; 10 molecules; 0.03 eV in the final-state part alone) and 0.12 eV for Pd (in a shift of only 0.0; 2 molecules; 0.01 eV in the final-state part alone). In tests on Al, Cu or Ru, a line moved by 0.02 eV on average and 0.07 at most with the holes twice as far apart, at the same coverage (6 holes, in PBEsol); by 0.01 eV on average and 0.02 at most with a finer k-mesh (6 holes, in PBEsol); by 0.04 eV on average and 0.14 at most with a cutoff of 600 eV and exact projectors (6 holes, in r²SCAN). At the top of a tall species the holes' distance moved one by 0.11 eV. No thicker slab of a metal was tested. No shift of a surface species from a free molecule was checked against measurements, and such a one also has the error of the face's vacuum level. The lines are for this coverage, and include the field of the species in the other cells. In three PBEsol tests outside metals, a quarter of the coverage moved a line by 0.14 to 0.37 eV, or 14 to 27% of the species' change to the vacuum level. A line also depends on its structure: bonds 0.02 Å shorter moved one molecule's Hf 4f by 0.22 eV.", "substrate": {"about": "Its own lines are of a hole in a supercell of 64 atoms of the bulk crystal, at the slab's calculated lattice. The scales' crystals have lattices of their own, so even a pure metal's line can differ a little from the one that sets its scale.", "binding_energy_eV": {"Pd 3d5/2": {"r²SCAN": 335.09, "RPBE": 335.09, "PBEsol": 335.09}}, "clean_face's_work_function_eV": {"r²SCAN": 5.28, "RPBE": 5.08, "PBEsol": 5.4}, "work_function_with_the_species_in_r²SCAN_eV": 3.31}, "lines": [{"line": "Hf 4f7/2", "atom": "Hf1", "which_is": "Hf in HfCp(NMe2)3, bonded to 3 N and 5 C", "atoms_like_it_with_itself": 1, "bond_lengths_ang": {"N": [2.15, 2.16, 2.17], "C": [2.58, 2.58, 2.59, 2.6, 2.63]}, "height_over_the_clean_face's_outermost_heavy_atom_ang": 2.8, "binding_energy_eV": {"r²SCAN": 16.05, "RPBE": 15.88, "PBEsol": 15.74}, "shifts": [{"from": "free HfCp(NMe2)3's Hf bonded to 3 N and 5 C", "eV": {"r²SCAN": 0.88, "RPBE": 0.72, "PBEsol": 0.97}, "initial-state_part_in_r²SCAN_eV": 3.13, "final-state_part_in_r²SCAN_eV": -2.25}], "in_r²SCAN": {"bader_charge_without_and_with_the_hole_e": [2.23, 2.01], "species'_gain_of_bader_electrons_with_the_hole": 0.94, "correction_for_the_hole's_images_already_included_eV": -0.01}}, {"line": "N 1s", "atom": "N2", "which_is": "N in HfCp(NMe2)3, bonded to 2 C and Hf, and to Pd of the surface", "atoms_like_it_with_itself": 3, "bond_lengths_ang": {"C": [1.47, 1.47], "Hf": [2.17], "surface Pd": [2.16]}, "height_over_the_clean_face's_outermost_heavy_atom_ang": 2.4, "binding_energy_eV": {"r²SCAN": 398.48, "RPBE": 398.5, "PBEsol": 398.64}, "shifts": [{"from": "free HfCp(NMe2)3's N bonded to 2 C and Hf (the mean of 3 such atoms, at 402.88 eV in r²SCAN, which lie from 402.71 to 402.98)", "eV": {"r²SCAN": 0.89, "RPBE": 0.76, "PBEsol": 0.96}, "initial-state_part_in_r²SCAN_eV": 3.39, "final-state_part_in_r²SCAN_eV": -2.5}], "in_r²SCAN": {"bader_charge_without_and_with_the_hole_e": [-1.18, -1.18], "species'_gain_of_bader_electrons_with_the_hole": 0.67, "correction_for_the_hole's_images_already_included_eV": -0.01}}, {"line": "C 1s", "atom": "C3", "which_is": "C in HfCp(NMe2)3, bonded to 3 H and N", "atoms_like_it_with_itself": 6, "bond_lengths_ang": {"H": [1.09, 1.1, 1.11], "N": [1.47]}, "height_over_the_clean_face's_outermost_heavy_atom_ang": 2.8, "binding_energy_eV": {"r²SCAN": 285.36, "RPBE": 285.3, "PBEsol": 285.23}, "shifts": [{"from": "free HfCp(NMe2)3's C bonded to 3 H and N", "eV": {"r²SCAN": -0.12, "RPBE": -0.29, "PBEsol": -0.1}, "initial-state_part_in_r²SCAN_eV": 2.19, "final-state_part_in_r²SCAN_eV": -2.31}], "in_r²SCAN": {"bader_charge_without_and_with_the_hole_e": [0.31, -0.79], "species'_gain_of_bader_electrons_with_the_hole": 0.59, "correction_for_the_hole's_images_already_included_eV": -0.02}}, {"line": "C 1s", "atom": "C4", "which_is": "C in HfCp(NMe2)3, bonded to H, 2 C and Hf", "atoms_like_it_with_itself": 5, "bond_lengths_ang": {"H": [1.08], "C": [1.41, 1.42], "Hf": [2.58]}, "height_over_the_clean_face's_outermost_heavy_atom_ang": 5.1, "doubt": "With a hole in every cell the work function is under 2 eV, so the species probably draws too many electrons. In one such test, putting the holes twice as far apart cut those by 30%, and the line by 0.11 eV. The hole draws much of an electron from the slab, although it lies over 4 Å above the surface. That state may be weak in a spectrum, whose main line would then lie higher.", "binding_energy_eV": {"r²SCAN": 285.12, "RPBE": 285.04, "PBEsol": 285.09}, "shifts": [{"from": "free HfCp(NMe2)3's C bonded to H, 2 C and Hf", "eV": {"r²SCAN": 0.47, "RPBE": 0.29, "PBEsol": 0.51}, "initial-state_part_in_r²SCAN_eV": 2.08, "final-state_part_in_r²SCAN_eV": -1.61}], "in_r²SCAN": {"bader_charge_without_and_with_the_hole_e": [-0.15, -1.29], "species'_gain_of_bader_electrons_with_the_hole": 0.79, "range_of_the_like_atoms'_initial-state_shifts_from_this_one_eV": [-0.08, 0.03], "correction_for_the_hole's_images_already_included_eV": -0.09}}, {"line": "Pd 3d5/2", "atom": "Pd5", "which_is": "surface Pd bonded to 9 Pd, and to N of the species", "atoms_like_it_with_itself": 3, "bond_lengths_ang": {"Pd": "2.76 to 2.94", "species N": [2.18]}, "height_over_the_clean_face's_outermost_heavy_atom_ang": 0.3, "binding_energy_eV": {"r²SCAN": 335.44, "RPBE": 335.39, "PBEsol": 335.39}, "shifts": [{"from": "the substrate's own line", "eV": {"r²SCAN": 0.35, "RPBE": 0.3, "PBEsol": 0.31}, "initial-state_part_in_r²SCAN_eV": 0.31, "final-state_part_in_r²SCAN_eV": 0.04}], "in_r²SCAN": {"bader_charge_without_and_with_the_hole_e": [0.02, 0.2], "correction_for_the_hole's_images_already_included_eV": 0.0}}], "agreement_of_the_functionals": {"shifts_whose_sign_they_agree_on": 4, "shifts_whose_sign_they_disagree_on": 0, "other_shifts_within_0.1_eV_of_zero_in_one_or_more": 1, "their_mean_span": "0.18 eV, or 33% of the shifts' mean size"}, "clean_face's_top_atoms'_binding_energies_in_r²SCAN_eV": ["Pd bonded to 9 Pd, 0.0 Å deep: 334.83", "Pd bonded to 12 Pd, 2.2 Å deep: 335.02"], "structure": {"about": "In Å, with z along the outward normal. The atoms with lines are numbered, and the rest of the species and the slab's nearest atoms follow.", "cell_ang": [[11.004, 0.0, 0.0], [-5.502, 9.529, 0.0], [0.0, 0.0, 22.0]], "atoms": ["Hf1 0.00 0.00 0.00", "N2 0.02 -2.12 -0.45", "C3 -3.09 0.49 -0.02", "C4 0.59 0.92 2.33", "Pd5 -1.41 0.80 -2.53", "C 1.13 -0.39 2.30", "C -0.81 0.81 2.32", "C -1.15 -0.57 2.26", "C 0.05 -1.30 2.29", "H 2.17 -0.66 2.33", "H 1.14 1.84 2.41", "H -1.51 1.63 2.37", "H -2.14 -0.98 2.25", "H 0.14 -2.37 2.31", "C 1.91 2.52 -0.10", "N 1.82 1.09 -0.40", "C 3.10 0.49 -0.02", "H 2.20 2.68 0.95", "H 2.70 2.99 -0.72", "H 0.98 3.04 -0.31", "H 3.11 -0.59 -0.20", "H 3.92 0.92 -0.63", "H 3.32 0.70 1.03", "N -1.81 1.10 -0.42", "C -1.91 2.53 -0.12", "H -3.10 -0.58 -0.21", "H -3.30 0.69 1.04", "H -3.92 0.93 -0.62", "H -2.16 2.71 0.93", "H -0.98 3.06 -0.38", "H -2.72 2.99 -0.72", "C -1.16 -2.92 -0.10", "C 1.22 -2.90 -0.14", "H -1.16 -3.86 -0.70", "H -1.15 -3.21 0.96", "H -2.08 -2.39 -0.33", "H 1.25 -3.18 0.93", "H 2.13 -2.36 -0.40", "H 1.22 -3.85 -0.72", "Pd -2.77 3.20 -2.86", "Pd -0.01 -1.62 -2.56", "Pd 1.38 -3.99 -2.87", "Pd 2.76 3.19 -2.86", "Pd 1.39 0.81 -2.53", "Pd -1.39 -3.99 -2.87", "Pd -6.86 0.79 -2.85", "Pd -4.15 0.79 -2.85", "Pd -2.72 7.93 -2.81", "Pd 0.00 3.22 -2.82", "Pd -2.79 -1.61 -2.81", "Pd -1.36 -0.77 -4.93", "Pd -0.01 1.56 -4.93", "Pd -2.73 1.57 -5.05", "Pd -5.50 3.17 -2.81", "Pd -1.37 5.57 -2.82", "Pd -4.14 -3.97 -2.82"]}, "run_times": ["the ground state of a slab in VASP, in PBEsol and then RPBE and then r²SCAN (102 atoms): 4,666 s on 16 vCPUs (Intel Xeon).", "a core hole of a slab in VASP, in PBEsol and then RPBE and then r²SCAN, 5 runs (102 atoms): 2,721 to 4,828 s each on 16 vCPUs (AMD EPYC, Intel Xeon)."]}